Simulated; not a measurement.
{"formula": "MgBeTe2", "space_group": "I-42d", "property": "second-order optical susceptibility", "method": {"name": "r²SCAN perturbation theory to third order, for the electrons at low frequency with the ions held, on the structure from r²SCAN+rVV10", "program": "The DFT code, with our own scripts for the figures over directions", "known_error": "In our tests on 17 crystals with gaps over 1.5 eV in r²SCAN, a main entry was typically 15% from the one measured with infrared light and at worst 3 times it, in NaNO₂, and small entries were far rougher."}, "notes": ["The response has local fields but no excitons, and keeps r²SCAN's own gap, which is about 2.5 eV on its k-mesh, though a mesh can miss the band edges.", "d is half of χ⁽²⁾, in Voigt's notation with x, y and z along a, b and c. Symmetry, and Kleinman's at low frequency, gives the entries that aren't listed, and all change sign in the inverted crystal.", "A powder's d is Kurtz and Perry's root mean square over orientations, which ignores phase matching. The largest d is a size, without its sign.", "Miller's ratio is the powder's d over the cube of the mean linear susceptibility.", "A direction in square brackets is a lattice vector's.", "The values leave out spin–orbit coupling.", "The remaining notes are on the crystal's structure and ground state.", "The gap in r²SCAN+rVV10 is typically 20 to 30% too narrow, by our tests.", "With spin–orbit coupling a gap in r²SCAN+rVV10 is usually too narrow, so it needn't be nearer the real one than the gap without."], "values": {"powder_d_pm_per_V": 8.86, "largest_d_with_pump_and_harmonic_polarised_alike_pm_per_V": 12.1, "light_polarised_for_that_d": "along [221]", "d_pm_per_V": {"d14": 10.5}, "refractive_indices_for_light_polarised": {"across c": 2.447, "along c": 2.431}, "miller_ratio_pm_per_V": 0.072}, "structure": {"cell": {"a": 6.129, "c": 11.684}, "sites": [["Mg", "4a", 0, 0, 0], ["Be", "4b", 0, 0, 0.5], ["Te", "8d", 0.294, 0.25, 0.125]], "relaxed_in": "r²SCAN+rVV10", "starting_structure": "a calculated one, made by putting other elements into a structure from the Materials Project or the Crystallography Open Database and relaxing it with the learned potential PET-OMat"}, "ground_state": {"method": "r²SCAN+rVV10", "program": "dft", "energy_above_hull_meV_per_atom": 38, "magnetic_order": "none"}, "run_times": {"this_property": ["r²SCAN DFPT Raman tensors and χ⁽²⁾ with their ground state (8 atoms, 4×4×4 k-mesh, 7×7×7 k-mesh for the density and further k-points of its own for the field's response): 84 s on 16 vCPUs (AMD EPYC)."]}}